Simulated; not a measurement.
{"step": "HCOOH* → HCOO* + H*", "covered_by": "(CH3)3CN*, 5 in the cell, or 2.9 a nm²", "face": "Mo(110)", "about": "Part of a network of reactions for the thermal atomic layer deposition of Mo on itself. The slab was cut from the crystal at rev-vdW-DF2's lattice (a = 3.149 Å), and is 6.7 Å thick, with its lowest 50% of atoms held. In rev-vdW-DF2's tests of this slab with Cl, CO and an adatom, a finer k-mesh than the energies' moved an energy of adsorption by up to 0.03 eV (1.5%), a wider cell (where the site was the same) by 0.02 eV (0.8%), and more held layers by 0.02 eV (0.9%), where the percentages are of those energies' mean size. ", "method": "Plane-wave PAW DFT in our DFT code. rev-vdW-DF2 made the structures and vibrations, from starts that learned potentials proposed, and r²SCAN+rVV10, optB88-vdW and RPBE are single points on those structures. optB88-vdW is close kin to rev-vdW-DF2, so their agreement shows little. RPBE has no dispersion, so it binds large fragments too weakly, to the slab and to each other. A star marks what is adsorbed. Energies are electronic, with no zero-point energy unless they say so. PET-MAD ran with D3 dispersion. The slab is Mo100, with its lowest 50 atoms held, in a cell of 1.75 nm² by 25 Å, with a dipole correction. Its k-mesh is 2×2 shifted for structures and 3×3 for energies, which are extrapolated from a Gaussian smearing of 0.2 eV. Each energy had a search for lower electronic states. rev-vdW-DF2's also tested for a magnet, and the other methods have spin only where it found one. In a bond or a structure the slab's atoms are marked (s) and the layer's (l), and z is from the slab's highest atom under the layer alone. Atoms count as bonded within 1.22 times the sum of their covalent radii plus 0.1 Å, and hollows of different stacking aren't told apart. Wavenumbers are with the slab held still, so by the reduced mass the stretch of a bond to one of its atoms is too low, by up to about half where that atom is much the lighter. The layer is held still too, so the stretch of a heavy atom's bond to one of its light atoms can be several times too low. The layer's copies are spectators, and whatever the equation names is added to them. Every structure has that same count, which stay whole on the slab but are arranged anew, and its energy is taken against the layer alone, as its own search arranged it, which needn't be the lowest way. What is added can squeeze the spectators into the rest of a small cell, which can cost more than on a wide face at this coverage. Only a metal atom that is added, bare or in a complex, may bond to spectators, and not if one of its ligands is their like. Any other bond to one counts as another species, and so as another step. Whether such a layer would form, or last at a process's temperature, isn't tested here. Each reactant and product is at its lowest found, in a cell of its own with the whole layer.", "the_layer_alone_in_rev-vdW-DF2": {"copies_by_their_bonds": {"N to 3 Mo": 5}}, "search": "The learned potential PET-MAD began 18 scans and 40 guesses with the bonds half made, tried tops in 64 further arrangements of the spectators, and refined the lowest. DFT tried 4 of its lowest paths, and a lower one may exist. Moves between sites, of the spectators too, are taken to be faster than the step.", "known_errors": ["Against 15 barriers of small molecules on Ru, Rh, Ir and NiAl, derived from measurements (three are those of functionals that match molecular beams, one of them RPBE), the mean absolute error was 0.41 eV (46% of the mean size) in rev-vdW-DF2, 0.50 (55%) in r²SCAN+rVV10, 0.35 (39%) in optB88-vdW and 0.16 (18%) in RPBE. On average rev-vdW-DF2 put the 7 from the gas 0.56 eV (77%) too low, the 5 splittings on the surface 0.29 eV (31%) too low and the 3 recombinations 0.28 eV (22%) too high. In rev-vdW-DF2, 29 differences between them of over 0.2 eV (0.87 on average) were 58% off, and 86% had the right sign. So rev-vdW-DF2 missed our pass mark (0.2 eV and 25%, with differences under 50% off and 85% right in sign). RPBE met it. Trends between faces are barely tested. No measured case had a halogen, a precursor or a large ligand, or was on Mo or a silicide.", "That check is of clean faces. Among spectators only two values were checked, water's binding among O on Ru and CO's barrier to burning among O on Rh (with 0.44 of a layer, against the measured 0.5), and the mean absolute error was 0.18 eV (20% of the mean size) in rev-vdW-DF2, 0.33 (37%) in r²SCAN+rVV10, 0.18 (21%) in optB88-vdW and 0.27 (30%) in RPBE. These are too few for a pass.", "A lower arrangement may exist. A fragment that is no step's reactant has seldom had such a start.", "Of 161 random states and tops on covered faces, a search twice as long from another seed found one lower by over 0.1 eV for 29 (18%), by 1.12 eV at most, and only a higher one for 25. It found one for 1 of the 2 that had none.", "In 14 random cases with no spin in the narrower cells, VASP's r²SCAN+rVV10 gave the saddles' heights over their two ends within 0.008 eV of this program's on average (1.0% of their mean size), and 0.04 eV at worst."], "outcome": "The top is a saddle that was converged on DFT's forces, with a negative curvature along its mode. DFT relaxations from its two sides gave the structures before and after it. Those could stop at 0.05 eV/Å, so either may be a shelf and no true minimum.", "top_above_the_reactants_eV": {"covered": {"rev-vdW-DF2": 0.4, "r²SCAN+rVV10": 0.43, "optB88-vdW": 0.46, "RPBE": 0.41, "range": "0.06 eV, 14% of their mean size (0.06 eV without RPBE)"}, "clean": {"rev-vdW-DF2": 0.6, "r²SCAN+rVV10": 0.62, "optB88-vdW": 0.68, "RPBE": 0.6}}, "top_above_the_free_molecule_eV": {"covered": {"rev-vdW-DF2": -0.88, "r²SCAN+rVV10": -1.12, "optB88-vdW": -0.84, "RPBE": 0.54, "range": "1.66 eV, 196% of their mean size (0.28 eV without RPBE)", "signs": "differ, but only by RPBE's"}, "clean": {"rev-vdW-DF2": -1.09, "r²SCAN+rVV10": -1.32, "optB88-vdW": -1.04, "RPBE": -0.07}}, "top_above_the_products_eV": {"covered": {"rev-vdW-DF2": 1.85, "r²SCAN+rVV10": 1.97, "optB88-vdW": 1.91, "RPBE": 1.72, "range": "0.25 eV, 13% of their mean size (0.12 eV without RPBE)"}, "clean": {"rev-vdW-DF2": 1.74, "r²SCAN+rVV10": 1.86, "optB88-vdW": 1.79, "RPBE": 1.66}}, "reaction_energy_eV": {"covered": {"rev-vdW-DF2": -1.45, "r²SCAN+rVV10": -1.54, "optB88-vdW": -1.45, "RPBE": -1.31, "range": "0.23 eV, 16% of their mean size (0.09 eV without RPBE)", "signs": "agree"}, "clean": {"rev-vdW-DF2": -1.14, "r²SCAN+rVV10": -1.24, "optB88-vdW": -1.11, "RPBE": -1.06}}, "rise_of_the_top_from_the_clean_face_eV": {"rev-vdW-DF2": 0.21, "r²SCAN+rVV10": 0.2, "optB88-vdW": 0.2, "RPBE": 0.61, "range": "0.41 eV, 134% of their mean size (0.01 eV without RPBE)", "signs": "agree"}, "rates": {"about": "By transition-state theory, at kT/h over the highest in free energy of the top and the two sides, with no tunnelling, diffusion or count of equivalent paths. Where two fragments meet, a constant is per site, and is to be multiplied by both coverages. The adsorbate's atoms vibrate harmonically on a rigid slab, with imaginary modes and those under 50 cm⁻¹ raised to that, which understates the entropy of what is loosely bound. They leave out the layer's own vibrations and the entropy of its arrangements.", "°C": [200, 300, 400], "forward": {"rev-vdW-DF2_zero_point_change_to_the_top_eV": -0.17, "rev-vdW-DF2_prefactor_over_the_top_at_300_°C_per_s": "6.6e+12", "log10_rate_constant_per_s": {"rev-vdW-DF2": [10.3, 10.8, 11.1], "r²SCAN+rVV10": [10.0, 10.5, 10.9], "optB88-vdW": [9.6, 10.2, 10.7], "RPBE": [10.2, 10.7, 11.1], "range": [0.7, 0.6, 0.4], "range_without_RPBE": [0.7, 0.6, 0.4]}}, "backward": {"rev-vdW-DF2_zero_point_change_to_the_top_eV": -0.06, "rev-vdW-DF2_prefactor_over_the_top_at_300_°C_per_s": "1.8e+13", "log10_rate_constant_per_s": {"rev-vdW-DF2": [-5.9, -2.5, -0.1], "r²SCAN+rVV10": [-7.2, -3.5, -1.0], "optB88-vdW": [-6.6, -3.0, -0.6], "RPBE": [-4.5, -1.4, 0.9], "range": [2.7, 2.1, 1.9], "range_without_RPBE": [1.3, 1.0, 0.9]}}, "from_the_gas": {"about": "Of an ideal gas that is trapped at every collision, and then either leaves or takes this step, on 15 sites a nm². It assumes a free way to where the path begins, which may be a ready hole in the layer, so the real chance may be orders of magnitude lower.", "collisions_per_site_and_s_at_10_Pa": [12000.0, 11000.0, 10000.0], "log10_chance_per_collision_if_the_way_in_is_free": {"rev-vdW-DF2": [0.0, 0.0, 0.0], "r²SCAN+rVV10": [0.0, 0.0, 0.0], "optB88-vdW": [0.0, 0.0, 0.0], "RPBE": [-9.2, -8.4, -7.8], "range": [9.2, 8.4, 7.8], "range_without_RPBE": [0.0, 0.0, 0.0]}}}, "in_rev-vdW-DF2": {"apart": {"HCOOH*": "O to 2 Mo; C to 3 Mo; O to 1 Mo", "H*": "H to 3 Mo", "HCOO*": "O to 2 Mo (×2); C to 2 Mo"}, "along_the_path": {"before": {"eV_against_the_top_on_the_structures_mesh": -0.4, "parting_O4–H5_Å": 0.98, "bonded": "O to 2 Mo; C to 3 Mo; O to 1 Mo"}, "top": {"eV_against_the_top_on_the_structures_mesh": 0.0, "parting_O4–H5_Å": 1.24, "bonded": "O to 2 Mo; C to 3 Mo; O to 1 Mo; H to 1 Mo"}, "after": {"eV_against_the_top_on_the_structures_mesh": -1.48, "parting_O4–H5_Å": 2.87, "bonded": "O to 2 Mo; C to 2 Mo; O to 1 Mo; H to 2 Mo"}}, "at_the_top": {"bonds_to_the_slab_Å": {"O1–Mo(s)": [2.11, 2.24], "C2–Mo(s)": [2.35, 2.58, 2.7], "O4–Mo(s)": [2.18], "H5–Mo(s)": [2.02]}, "own_bonds_Å": {"O1–C2": 1.4, "C2–H3": 1.1, "C2–O4": 1.4, "O4–H5": 1.24}, "bader_charge_e": -1.22, "bader_charges_e": {"O1": -1.08, "C2": 0.66, "H3": 0.06, "O4": -1.0, "H5": 0.14}, "work_function_eV": {"the_layer_alone": 3.5, "with_it": 3.53}, "wavenumbers_cm-1": "1297i 163 176 235 325 364 410 598 830 866 996 1078 1232 1299 2966", "to_the_nearest_spectators_Å": ["H3–H(l) 1.94", "H5–H(l) 2.02", "O4–H(l) 2.54"], "structure_Å": "O1 0.00 0.00 1.59; C2 0.33 -1.35 1.78; H3 1.08 -1.49 2.57; O4 -0.80 -2.11 2.09; H5 -1.71 -1.64 1.37; Mo(s) 1.26 0.18 -0.08; Mo(s) -1.50 0.24 -0.06; Mo(s) 2.10 -2.35 0.01; Mo(s) -0.57 -2.54 -0.04; H(l) 2.69 -1.88 3.57; H(l) -2.85 -1.21 2.99; H(l) -2.04 -4.27 2.57"}}, "notes": ["Some of the clean face's values are from a cell of another width.", "In RPBE the reactant lies above the free molecule at this structure, so barriers and rates from that state mean little there."], "doubts": ["The barrier to getting through the layer from the gas has no estimate here, and may be what limits this step."], "run_times": ["a search for a fragment's layers with the learned potential PET-MAD (226 atoms): 4,236 s on 16 vCPUs (AMD EPYC).", "anneals by molecular dynamics, and relaxations with a learned potential, and not DFT (170 atoms): 142 s on one shared H100.", "relaxations with a learned potential, and not DFT (170 atoms): 2 s on one shared H100.", "rev-vdW-DF2 relaxation of a slab in our DFT code, 4 runs (170 atoms): 277 to 563 s each on 16 vCPUs (AMD EPYC).", "a run of our DFT code that needed more memory, 2 runs (170 to 175 atoms): 297 to 612 s each on 16 vCPUs (AMD EPYC, Intel Xeon).", "rev-vdW-DF2 single point on a slab in our DFT code, with a search for lower electronic states, 2 runs (170 to 175 atoms): 303 to 1,489 s each on 32 vCPUs (AMD EPYC, Intel Xeon).", "a search for a fragment's poses with the learned potential PET-MAD (105 atoms): 440 s on 16 vCPUs (AMD EPYC).", "a search for a step's saddles with the learned potential PET-MAD, 2 runs (105 to 175 atoms): 1,295 to 3,421 s each on 16 vCPUs (Intel Xeon).", "a search for a fragment's poses among spectators with the learned potential PET-MAD (175 atoms): 1,880 s on 16 vCPUs (Intel Xeon).", "rev-vdW-DF2 search for a saddle and its ends in our DFT code, with the learned potential PET-MAD choosing the steps (175 atoms): 3,998 s on 16 vCPUs (AMD EPYC).", "r²SCAN+rVV10 single point on a slab in our DFT code, with a search for lower electronic states, 2 runs (170 to 175 atoms): 345 to 535 s each on 16 vCPUs (AMD EPYC, Intel Xeon).", "optB88-vdW single point on a slab in our DFT code, with a search for lower electronic states, 2 runs (170 to 175 atoms): 108 to 222 s each on 16 vCPUs (AMD EPYC, Intel Xeon).", "RPBE single point on a slab in our DFT code, with a search for lower electronic states, 2 runs (170 to 175 atoms): 95 to 185 s each on 16 vCPUs (AMD EPYC, Intel Xeon).", "rev-vdW-DF2 single point on a slab in our DFT code, with a search for lower electronic states (170 atoms): 82 s on 16 vCPUs (AMD EPYC).", "rev-vdW-DF2 force constants of an adsorbate by finite differences in our DFT code (175 atoms): 2,032 s on 16 vCPUs (Intel Xeon)."]}